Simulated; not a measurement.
{"formula": "NdAu2Ge2", "space_group": "I4/mmm", "property": "optical response and colour of a metal", "method": {"name": "r²SCAN", "program": "our DFT code", "known_error": "In our tests on 21 metals, its reflectance near 633 nm missed the measured one by 4 percentage points in the median, but by 19 to 28 in copper, TiN and AuAl₂, and in an earlier test by 38 in VN."}, "notes": ["The spectrum is that of independent particles, without local fields or spin–orbit coupling. The free electrons' damping isn't calculated, but taken as 0.1 eV. The transitions between bands are smeared by 0.1 eV, and their lifetimes, which would smooth peaks and dips, are left out.", "A reflectance is a flat surface's at normal incidence, and the colour is that of its mirror reflection in daylight. They and ε are means over polarisations. The film is free-standing and has that mean ε, and the sunlight is AM1.5G. The sphere is far smaller than the wavelength, and a value for a range is a mean over photon energy.", "r²SCAN puts the filled d bands of Au too high, so any transitions from them begin too low, in a true metal by some tenths of an eV. The 4f electrons of Nd are held in the core, so every transition from or to them is missing.", "The lowest plasmon is taken as the first energy at which ε₁ rises through zero with an ε₂ under 2, or under 5 if that zero is sharp. The strongest peak of energy loss can lie far higher. Over 8 eV ε₁ often grazes zero, so the plasmon can be many eV wide, and another zero could have counted. Its energy hasn't been tested against measurement.", "The remaining notes are on the crystal's structure and ground state.", "Nd is calculated as trivalent, with its 4f electrons held in the core, so their moment and levels are left out. Its PAW file is pslibrary's, regenerated with an added f projector that was set by agreement with VASP.", "The ground state's values with spin–orbit coupling are our DFT code's without it, plus the changes that VASP finds in r²SCAN, since our DFT code can't add it with our PAW files that hold 4f electrons in the core."], "values": {"unscreened_plasma_energy_of_free_electrons_eV": 5.24, "least_unscreened_plasma_energy_over_polarisations_eV": 5.04, "polarisation_of_plasmon_and_onset": "along c", "lowest_plasmon_eV": 14.57, "interband_onset_eV": null, "reflectance_percent": {"450 nm": 51, "550 nm": 50, "633 nm": 51, "650 nm": 52}, "permittivity_at_633_nm": {"ε1": 1.1, "ε2": 17}, "interband_ε2": {"0.5 eV": 18, "0.75 eV": 25, "1 eV": 30, "1.25 eV": 26, "1.5 eV": 22, "2 eV": 16, "3 eV": 15, "5 eV": 8.0}, "colour_CIELAB": {"L*": 76, "a*": 0, "b*": -1, "C*": 1}, "sunlight_absorbed_by_an_opaque_piece_percent": 43, "daylight_through_a_10_nm_film_percent": 26, "width_of_hyperbolic_range_eV": 0.0, "absorption_of_a_small_sphere_in_water_um2_per_um3": {"400 to 700 nm": 14, "700 to 1350 nm": 5.8}, "mean_interband_ε2_from_800_to_2500_nm": 25}, "structure": {"cell": {"a": 4.401, "c": 10.515}, "sites": [["Nd", "2a", 0, 0, 0], ["Au", "4d", 0, 0.5, 0.25], ["Ge", "4e", 0, 0, 0.3841]], "relaxed_in": "r²SCAN", "starting_structure": "a calculated one from the Materials Project"}, "ground_state": {"method": "r²SCAN", "program": "our DFT code", "energy_above_hull_meV_per_atom": 10, "magnetic_order_without_4f_moments": "none"}, "notes_on_the_results": {"notes": ["The free electrons' plasma energy is 5.24 eV (5.0 across c and 5.6 along c). The plasmon is given for light polarised along c, where the crystal conducts best. With the transitions between bands, the lowest plasmon lies at 14.57 eV, where that polarisation's ε₁ rises through zero and ε₂, with the free electrons' part, is 0.87.", "Up to 8 eV, the mean ε₂ of the transitions between bands has a local peak of 31 at 1.0 eV. For light polarised along c, the ε₂ of the transitions between bands is already over 1 at 0.3 eV, the lowest energy that is looked at, so no onset is given. A clear window, in which it stays under 1 just above the plasmon, is looked for only where the plasmon lies under 5 eV.", "At 633 nm, by axis, ε is 5.0 + 17i across c and −6.7 + 16i along c. Depending on the polarisation, it reflects 47% across c and 60% along c, a contrast of 13 points.", "The absorption of a small sphere of it in water has no strong, clear peak between 0.5 and 5 eV, but rises to 64 μm² per μm³ by 5 eV. The sphere's plasmon needs ε₁ near −3.5 and a small ε₂.", "From 1.19 eV to 3.21 eV, ε₁ is negative for one polarisation and positive for another. But to count as hyperbolic it has to be larger in size than ε₂ in both, and no such range is 0.05 eV wide. Within that stretch it comes nearest at 2.06 eV, where ε is 5.7 + 17i across c and −5.3 + 15i along c."]}, "run_times": {"this_property": ["Our DFT code, r²SCAN single point with independent-particle optics (5 atoms, 576 k-points, 35 empty bands): 2.0 min on 4 vCPUs (AMD EPYC)."]}}